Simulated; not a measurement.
{"material": "amorphous SiO₂/largely crystalline HfO₂ with an oxide layer of 75% Y and 25% Ge", "family": "dipole layers between amorphous silica and largely crystalline hafnia", "design": {"dopant": "Y", "codopant": "Ge", "share": 25}, "added_cations_1e14_per_cm2": {"Ge": 1.81, "Y": 5.44}, "method": "Learned potentials made this structure. NEP89 quenched the two films, and PET-MAD relaxed them, and then, with every mass set to 25 u, melted the middle of the stack at 5000 K, held it at 3200 K for 4.5 ps, cooled it to 1400 K in 9 ps and then to 100 K, and relaxed it. r²SCAN at 500 eV (PAW, Γ point, dipole correction) then relaxed it for up to 12 steps, towards 0.12 eV/Å. Atoms tagged 0 stayed where the potentials put them, and those tagged 2 moved as one body. The undoped stacks' and crystalline oxides' values were calculated beforehand in the DFT code, with the same PAW files. A threshold shift is the vacuum step of a blank, which is the same stack with a layer of HfO₂, less this stack's.", "check_against_measurements": "This method missed its check: for six elements, differences between mean shifts were 0.32 V off, where 0.25 was allowed and predicting no change gives 0.44. That supports a large change's direction, and not its size. The other quantities are unchecked. No measured shift was compared for Ge. Measured with Y alone, in other stacks: −0.14 V for 0.1 nm of its oxide, and −0.22 V for 0.7 nm (Zheng et al., IEEE Transactions on Electron Devices, 2022).", "limits": "There is no silicon channel, gate metal or fixed charge, and the layer was put at the interface by hand. The potentials have no explicit long-range electrostatics. PET-MAD's energies favour large dipoles more than r²SCAN's do, so it probably exaggerates differences between layers. The slab's free faces can set its gap. The melt's height is fixed by an assumed volume for each oxide, which the added thickness mostly repeats.", "note": "This is one small glass. Its step scatters from glass to glass by 0.6 to 1.2 V, depending on the layer, so only the mean of many is a prediction. A state's shares are as the DFT code divides it among the atoms, and another division would give other shares.", "zero_of_the_shifts": "The blank only adds HfO₂ to HfO₂, which should shift nothing, yet its vacuum step lies 0.26 ± 0.05 V from that of the stack with no layer, for an unknown cause. So the zero of these shifts is unsure by about that much, and those from the blank were mostly more negative than the measured ones.", "threshold_shift_of_all_cells_V": {"mean": -0.322, "standard_error": 0.075, "cells": 128, "mean_from_the_stack_with_no_layer": -0.057}, "r2SCAN": {"vacuum_step_hafnia_less_silica_eV": -1.272, "slab_gap_eV": 3.941, "highest_filled_state_shares": {"Si": 0.01, "O": 0.95, "Hf": 0.02, "Y": 0.02, "Ge": 0.0}, "lowest_empty_state_shares": {"Si": 0.0, "O": 0.39, "Hf": 0.61, "Y": 0.0, "Ge": 0.0}, "threshold_shift_V": -0.201, "largest_force_left_eV_per_angstrom": 0.987, "dopants": {"Ge": {"effective_coordination_number": 3.98, "oxygen_bond_angstrom": 1.76, "share_of_its_oxygens_on_Si": 0.25, "share_of_its_oxygens_on_Hf": 0.62}, "Y": {"effective_coordination_number": 5.11, "oxygen_bond_angstrom": 2.251, "share_of_its_oxygens_on_Si": 0.19, "share_of_its_oxygens_on_Hf": 0.81}}, "Si_O_Si_bridges": 45, "oxygens_on_one_Si": 6, "O_O_bonds": 0}, "structure_from_the_learned_potentials": {"cell_angstrom": [10.5, 10.5, 29.0], "elements": "Si Si O O O O O Si O O Si O O O Si O O O Si O O Si Si O O O O Si O O O O Si O Si O Si O Si O O O O O Si O Si Si Si O O Si Si O O O O O O Si O O O O O Si O Si Si O Si O O O O Hf O Hf Hf Hf O O O O O O Hf Hf Hf O O O Hf Hf Hf O O O O O Hf O O O O Hf Hf O O Hf O Hf O O O Hf Hf O O O Hf Hf O O Hf O Hf Hf O Hf O Hf O O O O O O O O O O O O O Y Y O O Y O O Ge Y O O Y O Ge Y O O O O O", "tags": "000111010100000011001001000110110001111011011111100000000101101100010110222122122112112112122112112122221111222212121212121111222122111111112222111111111111111111111", "positions_angstrom": [[7.484, 8.54, 6.093], [7.099, 0.85, 6.082], [1.597, 6.34, 5.751], [5.941, 0.584, 11.915], [5.382, 4.097, 11.977], [8.346, 9.791, 11.499], [4.735, 9.194, 8.76], [1.52, 7.932, 10.996], [6.748, 2.186, 5.215], [0.2, 0.464, 10.87], [2.865, 2.581, 6.218], [6.34, 3.605, 7.326], [8.898, 7.745, 6.14], [1.711, 3.65, 5.781], [1.023, 4.974, 6.392], [5.766, 0.5, 6.981], [2.677, 4.541, 12.436], [8.067, 4.6, 11.873], [5.43, 6.338, 5.856], [4.28, 2.982, 5.578], [6.964, 2.562, 10.585], [6.027, 9.98, 8.232], [9.657, 0.68, 7.912], [9.95, 2.82, 11.214], [5.428, 6.012, 7.472], [2.886, 7.628, 7.708], [1.308, 4.886, 7.994], [3.948, 4.822, 11.506], [1.616, 6.497, 10.182], [9.919, 5.189, 6.2], [6.626, 0.305, 9.461], [10.433, 4.79, 12.822], [6.574, 5.019, 8.108], [10.076, 2.051, 8.706], [5.82, 3.424, 5.785], [1.848, 2.349, 10.11], [5.919, 1.332, 10.478], [7.24, 9.972, 13.861], [1.501, 4.401, 13.597], [6.456, 7.503, 5.427], [4.446, 1.756, 9.964], [9.987, 5.121, 10.052], [7.07, 8.876, 7.641], [1.827, 7.916, 12.537], [6.714, 4.073, 11.053], [6.521, 4.948, 9.711], [9.676, 4.37, 11.441], [6.908, 9.82, 12.276], [9.667, 9.755, 10.541], [3.097, 2.569, 7.817], [2.08, 8.963, 5.621], [1.762, 10.338, 6.452], [2.645, 7.499, 6.103], [8.332, 1.097, 7.101], [2.472, 10.2, 7.896], [7.482, 9.965, 5.281], [10.321, 6.966, 8.151], [2.532, 8.86, 10.11], [4.007, 6.961, 5.414], [0.601, 5.878, 9.107], [4.431, 6.378, 11.567], [2.395, 1.121, 5.697], [9.33, 9.993, 8.969], [3.649, 4.226, 10.002], [0.201, 0.15, 6.781], [9.241, 6.435, 7.03], [7.943, 5.784, 7.721], [0.304, 1.924, 10.188], [3.154, 8.936, 8.629], [10.446, 8.376, 10.769], [3.255, 2.744, 9.423], [5.884, 4.93, 5.129], [5.59, 4.217, 21.855], [5.592, 7.717, 21.848], [8.118, 0.724, 22.049], [10.448, 7.838, 19.712], [8.115, 7.722, 22.046], [4.334, 0.717, 23.432], [5.456, 0.888, 19.712], [9.583, 4.22, 23.444], [2.864, 7.714, 22.039], [6.51, 9.388, 19.972], [4.314, 2.67, 19.698], [0.343, 0.73, 21.85], [1.823, 4.423, 18.225], [1.604, 6.101, 20.223], [4.335, 4.215, 23.437], [8.654, 2.717, 17.09], [2.507, 9.469, 17.995], [5.624, 2.469, 23.812], [3.832, 0.329, 18.703], [0.339, 4.217, 21.861], [9.584, 7.72, 23.433], [5.151, 7.041, 15.904], [0.402, 4.41, 19.73], [3.184, 2.463, 23.867], [9.628, 6.015, 19.836], [9.121, 1.102, 18.543], [0.375, 9.472, 23.795], [9.413, 9.609, 20.075], [1.752, 9.468, 22.328], [0.341, 7.716, 21.85], [2.868, 0.72, 22.041], [3.185, 9.465, 23.853], [4.361, 5.616, 19.365], [0.226, 0.685, 19.712], [5.699, 4.118, 19.791], [9.393, 3.808, 18.62], [8.434, 5.975, 23.865], [9.587, 0.721, 23.435], [5.594, 0.727, 21.853], [1.748, 2.467, 22.341], [6.999, 2.472, 15.767], [5.623, 9.468, 23.799], [3.748, 8.089, 18.998], [7.0, 5.97, 22.337], [8.906, 9.24, 14.792], [8.115, 4.22, 22.058], [10.033, 2.076, 16.012], [3.185, 5.97, 23.863], [5.53, 7.466, 19.576], [7.002, 9.472, 22.336], [1.26, 2.472, 20.135], [6.25, 7.012, 17.777], [8.08, 9.822, 18.499], [6.793, 2.422, 20.287], [4.332, 7.715, 23.427], [1.747, 5.964, 22.34], [8.436, 9.471, 23.864], [2.695, 6.279, 18.41], [0.374, 5.972, 23.811], [7.0, 2.471, 22.343], [3.291, 6.858, 16.577], [5.375, 8.96, 16.183], [6.561, 3.912, 17.967], [8.17, 9.994, 16.445], [6.823, 5.894, 20.187], [6.545, 6.628, 13.992], [1.223, 7.762, 18.118], [6.528, 0.692, 18.065], [8.436, 2.47, 23.871], [5.623, 5.969, 23.804], [0.376, 2.467, 23.814], [2.864, 4.216, 22.055], [9.374, 7.372, 14.817], [1.937, 7.731, 14.661], [8.531, 5.531, 14.314], [1.524, 5.607, 14.629], [5.314, 4.975, 15.725], [8.184, 5.837, 18.158], [2.365, 9.664, 16.025], [1.466, 9.539, 20.068], [5.698, 3.486, 16.426], [1.179, 1.056, 15.248], [1.529, 2.888, 14.109], [4.13, 7.574, 14.116], [2.803, 2.38, 18.237], [8.896, 7.956, 18.277], [5.291, 7.214, 12.865], [6.044, 0.363, 15.937], [4.401, 2.3, 16.592], [1.32, 0.723, 17.951], [0.099, 9.981, 14.331], [6.074, 8.479, 11.947], [8.567, 4.709, 16.244]]}, "structure_after_r2SCAN": {"cell_angstrom": [10.5, 10.5, 29.0], "elements": "Si Si O O O O O Si O O Si O O O Si O O O Si O O Si Si O O O O Si O O O O Si O Si O Si O Si O O O O O Si O Si Si Si O O Si Si O O O O O O Si O O O O O Si O Si Si O Si O O O O Hf O Hf Hf Hf O O O O O O Hf Hf Hf O O O Hf Hf Hf O O O O O Hf O O O O Hf Hf O O Hf O Hf O O O Hf Hf O O O Hf Hf O O Hf O Hf Hf O Hf O Hf O O O O O O O O O O O O O Y Y O O Y O O Ge Y O O Y O Ge Y O O O O O", "tags": "000111010100000011001001000110110001111011011111100000000101101100010110222122122112112112122112112122221111222212121212121111222122111111112222111111111111111111111", "positions_angstrom": [[7.484, 8.54, 6.093], [7.099, 0.85, 6.082], [1.597, 6.34, 5.751], [6.088, 0.805, 11.892], [5.428, 4.154, 11.929], [8.43, 9.839, 11.533], [4.735, 9.194, 8.76], [1.539, 7.897, 10.962], [6.748, 2.186, 5.215], [0.281, 0.443, 10.824], [2.865, 2.581, 6.218], [6.34, 3.605, 7.326], [8.898, 7.745, 6.14], [1.711, 3.65, 5.781], [1.023, 4.974, 6.392], [5.766, 0.5, 6.981], [2.753, 4.608, 12.38], [8.125, 4.562, 11.798], [5.43, 6.338, 5.856], [4.28, 2.982, 5.578], [6.983, 2.66, 10.381], [6.027, 9.98, 8.232], [9.657, 0.68, 7.912], [9.979, 2.78, 11.224], [5.428, 6.012, 7.472], [2.886, 7.628, 7.708], [1.308, 4.886, 7.994], [4.0, 4.879, 11.428], [1.633, 6.482, 10.136], [9.919, 5.189, 6.2], [6.638, 0.322, 9.447], [10.506, 4.802, 12.767], [6.574, 5.019, 8.108], [10.076, 2.051, 8.706], [5.82, 3.424, 5.785], [1.857, 2.407, 10.104], [5.95, 1.418, 10.401], [7.121, 9.902, 13.766], [1.577, 4.444, 13.559], [6.456, 7.503, 5.427], [4.44, 1.756, 9.952], [10.01, 5.07, 10.01], [7.07, 8.876, 7.641], [1.914, 7.806, 12.47], [6.746, 4.122, 10.992], [6.532, 5.054, 9.705], [9.747, 4.342, 11.416], [6.914, 9.926, 12.158], [9.719, 9.752, 10.53], [3.097, 2.569, 7.817], [2.08, 8.963, 5.621], [1.762, 10.338, 6.452], [2.645, 7.499, 6.103], [8.332, 1.097, 7.101], [2.472, 10.2, 7.896], [7.482, 9.965, 5.281], [10.321, 6.966, 8.151], [2.519, 8.864, 10.097], [4.007, 6.961, 5.414], [0.599, 5.871, 9.09], [4.466, 6.439, 11.369], [2.395, 1.121, 5.697], [9.347, 9.984, 8.967], [3.699, 4.244, 9.94], [0.201, 0.15, 6.781], [9.241, 6.435, 7.03], [7.943, 5.784, 7.721], [0.335, 1.918, 10.171], [3.154, 8.936, 8.629], [10.459, 8.358, 10.799], [3.269, 2.762, 9.411], [5.884, 4.93, 5.129], [6.144, 4.372, 21.374], [6.147, 7.873, 21.367], [8.672, 0.879, 21.568], [11.087, 7.965, 19.195], [8.669, 7.877, 21.565], [4.888, 0.873, 22.951], [6.038, 1.126, 19.249], [10.138, 4.375, 22.963], [3.418, 7.87, 21.558], [7.058, 9.579, 19.485], [4.862, 2.836, 19.248], [0.897, 0.886, 21.37], [2.313, 4.563, 17.793], [2.12, 6.257, 19.766], [4.889, 4.371, 22.956], [8.897, 2.652, 16.806], [3.266, 9.596, 17.372], [6.178, 2.625, 23.331], [4.555, 0.583, 18.017], [0.893, 4.373, 21.38], [10.138, 7.876, 22.952], [5.601, 7.318, 15.514], [0.874, 4.502, 19.239], [3.738, 2.619, 23.386], [10.196, 6.157, 19.209], [9.724, 1.104, 18.136], [0.929, 9.628, 23.314], [10.034, 9.68, 19.676], [2.306, 9.624, 21.847], [0.896, 7.872, 21.369], [3.422, 0.876, 21.56], [3.739, 9.621, 23.372], [4.914, 5.78, 18.969], [0.872, 0.76, 19.238], [6.251, 4.303, 19.32], [9.865, 3.807, 18.226], [8.988, 6.131, 23.384], [10.141, 0.877, 22.954], [6.148, 0.883, 21.372], [2.302, 2.623, 21.86], [7.289, 2.503, 15.282], [6.177, 9.624, 23.318], [4.295, 8.201, 18.574], [7.554, 6.125, 21.856], [8.914, 9.038, 14.519], [8.669, 4.376, 21.577], [9.973, 1.728, 15.573], [3.739, 6.126, 23.382], [6.078, 7.609, 19.114], [7.556, 9.628, 21.855], [1.822, 2.586, 19.663], [6.798, 7.24, 17.293], [8.65, 9.904, 18.134], [7.368, 2.617, 19.812], [4.886, 7.87, 22.946], [2.301, 6.12, 21.859], [8.99, 9.626, 23.383], [3.235, 6.385, 18.013], [0.928, 6.128, 23.33], [7.554, 2.627, 21.862], [3.918, 6.606, 16.144], [5.265, 9.149, 16.192], [6.982, 4.073, 17.471], [8.188, 9.836, 16.14], [7.407, 6.058, 19.682], [6.769, 7.045, 13.48], [1.872, 7.897, 17.558], [7.214, 1.097, 17.631], [8.99, 2.626, 23.39], [6.177, 6.124, 23.323], [0.93, 2.623, 23.333], [3.418, 4.372, 21.574], [9.064, 7.184, 15.038], [2.156, 7.777, 14.558], [8.395, 5.4, 14.112], [1.639, 5.658, 14.574], [6.303, 5.242, 15.08], [8.773, 6.02, 17.524], [2.672, 9.749, 15.507], [2.108, 9.66, 19.594], [6.154, 3.699, 15.903], [1.27, 0.937, 14.95], [1.639, 2.922, 14.032], [4.361, 7.89, 13.875], [3.31, 2.56, 17.763], [9.553, 8.148, 17.77], [5.346, 7.45, 12.503], [6.257, 0.499, 15.734], [4.719, 2.726, 16.075], [1.937, 0.853, 17.438], [0.228, 9.58, 14.282], [5.997, 8.743, 11.532], [9.042, 4.542, 15.891]]}, "run_times": ["melt and quench of 2 cells with the learned potential PET-MAD, 64 runs (165 atoms): 2,286 to 6,324 s each on 4 vCPUs (AMD EPYC, Intel Xeon).", "r²SCAN relaxation, 128 runs (165 atoms): 93 to 1,275 s each on 16 vCPUs (AMD EPYC, Intel Xeon).", "HSE06 single point, 4 runs (165 atoms): 415 to 929 s each on 16 vCPUs (AMD EPYC, Intel Xeon)."]}